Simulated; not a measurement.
{"formula": "LaAu2GaAl", "space_group": "I-4m2", "property": "plasma frequency and Fermi velocity", "method": {"name": "r²SCAN", "program": "The DFT code and BoltzTraP2 26.3.1", "known_error": "In our tests on 28 metals, its plasma frequencies missed the measured ones by 13% in the median and were mostly too high, most of all in the magnets Fe and FeSn, at 1.7 and 2.6 times the measured."}, "notes": ["BoltzTraP2 interpolated the bands from 180 irreducible k-points. The sums over the Fermi surface are at 300 K, without spin–orbit coupling. The plasma frequency is Drude's, unscreened. All electrons are taken to have one mean free path λ, which isn't calculated. Correlations that make electrons heavier are left out."], "values": {"plasma_frequency_eV": 5.17, "rms_fermi_velocity_1e5_m_per_s": 6.96, "resistivity_times_mean_free_path_1e-16_ohm_m2": 13.7, "lowest_plasma_frequency_eV": 4.07, "highest_plasma_frequency_eV": 5.64, "resistivity_times_mean_free_path_along_best_axis_1e-16_ohm_m2": 11.6, "resistivity_times_mean_free_path_along_worst_axis_1e-16_ohm_m2": 21.9}, "structure": {"cell": {"a": 4.347, "c": 11.135}, "sites": [["La", "2a", 0, 0, 0], ["Au", "4e", 0, 0, 0.3758], ["Ga", "2c", 0, 0.5, 0.25], ["Al", "2d", 0, 0.5, 0.75]], "relaxed_in": "r²SCAN", "starting_structure": "a calculated one from the Alexandria database"}, "ground_state": {"method": "r²SCAN", "program": "dft", "energy_above_hull_meV_per_atom": 32, "magnetic_order": "none"}, "notes_on_the_results": {"notes": ["The plasma frequency is 5.64 eV in the ab plane and 4.07 along c, with a root mean square of 5.17. On their own k-mesh, these sums have 0.44 states per eV and atom at the Fermi level.", "The resistivity times λ is 11.6 × 10⁻¹⁶ Ω m² in the ab plane and 21.9 along c, with a harmonic mean of 13.7.", "The remaining notes are on the crystal's structure and ground state.", "The crystal lies 32 meV per atom above another structure of this formula, one from OQMD in space group P4/nmm."]}, "run_times": {"this_property": ["r²SCAN single point with band energies, 3 runs (5 atoms, 512 k-points): from 29 s (bands at 89 k-points) to 38 s (bands at 180 k-points) on 4 vCPUs (Intel Xeon), summing to 1.7 min.", "BoltzTraP2, band interpolation and Boltzmann transport, 2 runs (5 atoms, 4 bands): 18 s (89 irreducible k-points) and 18 s (180 irreducible k-points) on 4 vCPUs (AMD EPYC).", "Together these used 9.3 vCPU-minutes."]}}